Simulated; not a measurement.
{"film": "amorphous Sn–Zn oxide (Sn:Zn = 1:2)", "defect": "one added H", "series": "Added H atoms in amorphous Sn–Zn oxide (Sn:Zn = 1:2), from site to site", "method": "Plane-wave PAW DFT in our DFT code, at the one k-point (¼, ¼, ¼) and at the film's own fixed lattice. r²SCAN found the structures, with the middle of a smooth cutoff at 330 eV in the searches and then at 540 eV. HSE06, DD-PBE0 and HISS are single points at those structures, at 510 eV. DD-PBE0 has 1/ε∞ = 0.269 of exact exchange, by the film's calculated ε∞, and HISS is a double range-separated hybrid. An even number of electrons was relaxed without spin, and then tested for a lower magnetic state in r²SCAN, but in the hybrids only at saddles with a narrow gap. \"HSE06, relaxed\" is no single point, but has each structure converged again in HSE06. At each charge DFT relaxed starting structures about the site, and for a full shell that stayed there a learned potential proposed more. The lowest form at the site was taken, which needn't be the lowest in the cell. Where hops were searched, it then settled, step by step, into any lower minimum that it reaches with its electrons kept, either over less than 0.2 eV or, if that minimum is no hop away, by a way no higher than its lowest hop. Values are for the settled form unless they say otherwise. H was searched throughout one sphere, of radius 3.5 Å about an O, so its forms lie at different places. At +1 it's a hydroxyl. At −1 it was searched as H⁻ on metal, and separately as a hydroxyl beside two electrons that metals trap within 4.2 Å of the H, and a level takes the lower of those in each method unless it says otherwise. That second search mostly began by drawing two metals together as the O between them made way, or by making room for a lone pair on any Sn, Sb or Ge. It had no learned potential, hops or settling, so how fast its form arises is unknown, and charge 0 wasn't started from it. A hop moves an O or H by over 1.5 Å to another site, or changes what an H is bonded to. It keeps any trapped electrons at every minimum and saddle on its way, and in r²SCAN has a barrier back of at least 0.15 eV. Its barrier is r²SCAN's highest saddle over the start, with no zero-point energy or correction for images. Where it has several, those within 0.1 eV of that one were tested too, and some lower ones, as where its prefactor is large. Its rate adds the waiting time over any of them that lengthens the wait by a quarter or more in some method. An untested one may still be the slowest. A rate is along that one way, and counts no time in any minimum but the start. A hop's end may fall further. A single hop may be undone, so these aren't the activation energies of diffusion. Climbing-image nudged elastic bands (NEBs) ran towards the likeliest neighbouring minima. A saddle was sought at each hump, and any that converged was relaxed down both sides, until saddles, or NEBs with no hump, joined the two ends, or a few rounds had run. The lowest hops found are given, with each sort of end in turn. Rates are from harmonic transition-state theory with quantum modes and no thermal expansion, times Skodje and Truhlar's tunnelling factor for a parabolic barrier. A prefactor is one saddle's rate divided by exp(−barrier/kT), so it includes the zero-point energy, which the barrier leaves out. Every method's rate has r²SCAN's prefactor, in which any other mode within 15 cm⁻¹ of zero counts as 15. The modes are the whole cell's, at the lower cutoff. Structures and charges are r²SCAN's. A metal counts as bonded to O and to H within 2.6 and 2.35 Å for Sn and 2.5 and 2.25 Å for Zn. A bond to O is broken or made if it passes that by 0.15 Å on both sides. Coordinates are in Å from the O, the vacant site, the H or the middle of two H.", "film's_making": "The film is modelled by 6 cubic and periodic cells of 154 atoms, with no surface and no hydrogen of their own. They're fully oxidised (Sn at +4, Zn at +2), so no cation dopes them, and they have no carriers. A learned potential cooled each from a melt, at 30 K/ps from 1,900 to 700 K, at no pressure. Its cations began mixed at random, and cells so small can't show whether they would separate. 1 more of this film's cells was dropped for beginning to crystallise. r²SCAN relaxed the cells to zero pressure, though a cube keeps a shear stress, mostly of 1 to 2 GPa, and aged them: it put a vacancy (neutral, and +2) or a proton at each O, or a hydride beside each metal atom, relaxed, undid that and relaxed again, and kept forms that were over 0.04 eV lower with no O–O or metal–metal bond. A wider search can still find lower ones. A sputtered or ALD film isn't made so, and its structure may differ.", "known_errors": "A random sample of defects was repeated, across some tens of amorphous oxides of In or Sn with various other cations. At the same structures, 55 r²SCAN barriers differed in VASP by 0.04 eV (root mean square; 5% of their mean). Against the RPA at the same structures, 227 barriers differed by 14% of their mean in r²SCAN, 8% in HSE06, 7% in DD-PBE0 and 18% in HISS (root mean squares). On average r²SCAN's were 7% lower, and HISS's 7% higher. The following tests are of the same methods in amorphous In–Ga–Zn oxides, and not in this film. At 34 sites r²SCAN's search was repeated with twice the effort and another seed. Of their 50 lowest barriers, 37 stayed within 0.05 eV. The rest moved by a median of 24%, and three several-fold, mostly as the defect began in another form. At the full cutoff and with opposite finite differences, 12 hops' r²SCAN prefactors moved by 0.08 of a decade (root mean square; 20%), but the harmonic approximation itself wasn't tested. Converged again in cells eight times as large, in r²SCAN at the lower cutoff, 61 barriers moved by 0.10 eV (root mean square; 12% of their mean), and most where the defect rearranges the film widely. Nine more had saddles whose filled level lay over r²SCAN's conduction edge or within 0.3 eV of it, and at least four of those ionised. Even with their electrons kept at the defect, the nine fell by 25% on average (17% in HSE06 at those structures), and two by over 75%. ", "lab_check": "Nothing that this method gives for defects in this film has been checked against measurements. Against six measured amorphous oxides with Sn or Mg, HSE06's gaps were on average 31% too narrow, and HISS's and DD-PBE0's 12 and 15% off (root mean squares). What follows is of the same method in oxides of In, Ga and Zn alone. We found no measurement of single hops in a film, or of H⁻'s, so only H⁺'s long-range diffusion was tested. For H⁺ in crystalline In₂O₃, HSE06's diffusivity at 450 °C was 6 times the measured one, within our bar of 30 times, but its activation energy was 44% (0.21 eV) too high, which misses our bar of 25%. In amorphous InGaZnO₄, HSE06's diffusivity (a geometric mean of eight cells) was off from four measured ones by a factor of 12 (from the logarithms' root mean square), within the bar of 30, being about 12 times too low at 100 °C and 19 times too high at 400. Its activation energy was 54% (0.44 eV) over the slope through those four, which misses the bar of 25%, and the other methods' were 46 to 68% over. The search was widened after the first comparison, in which HSE06 had a factor of 14 and 61%. The four are from one study, by way of a later paper's figure, of films rich in H whose ratio we took to be 1:1:1, and don't lie on one line: deuterium's slope up to 200 °C is 0.89 eV, and H's from 300 °C is 1.29. In crystalline ZnO, where we set no bar as measured slopes disagree, HSE06's diffusivity at 300 °C was about 85 times two measured ones, which traps may lower. Models of films' anneals and transistors' drift that were built on like calculations have missed their tests against measurements.", "cell": {"atoms": "Sn22 Zn44 O88", "side_Å": 12.32, "film's_density_g/cm³": 5.98}, "site": "cell 4, site 98, an O that was chosen at random, apart from its cell's others", "charges": [{"charge": "+1", "start": {"hydrogen_is": "a hydroxyl", "hydrogen": [{"nearest_O_Å": 0.987, "next_O_Å": 1.83, "between_those_O_Å": 2.77, "nearest_O's_metals": "Zn at 2.03 Å (4 O), Zn at 2.08 Å (4 O), Sn at 2.26 Å (6 O)", "Bader_charge_e": 0.61}]}, "search": "13 relaxations at neighbouring places, 27 NEBs and 30 saddles, after pooling with another search in this cell", "hops": [{"hop": "the proton moves to another O", "saddles_on_the_way": 2, "H_moves_Å": [1.8], "film's_change": {"furthest_move": "Zn by 1.32 Å", "move_over_0.5_Å": "7 Zn", "bonds_broken": "6 Zn–O", "bonds_made": "5 Zn–O"}, "saddle": {"its_unstable_mode_moves_most": "H", "hydrogen": [{"nearest_O_Å": 1.205, "next_O_Å": 1.24, "between_those_O_Å": 2.44, "nearest_O's_metals": "Sn at 2.07 Å (6 O), Sn at 2.11 Å (6 O), Zn at 2.21 Å (5 O)", "Bader_charge_e": 0.61}], "atoms_within_3.5_Å_of_the_moving_H_xyz": "H 0.00 0.00 0.00; O -0.31 1.07 -0.45; O 0.38 -1.04 0.56; Zn 1.73 -1.15 -0.98; Sn -2.34 0.98 0.11; Sn 1.41 2.13 0.00; O -2.34 -1.02 -0.42; Sn 0.28 -0.25 2.57; O 0.13 -1.41 -2.19; O -1.56 0.60 2.01; Sn -0.83 -2.44 -0.59; O 2.60 0.54 -0.60; O 1.48 1.41 1.96; Zn -0.70 2.01 -2.40", "imaginary_wavenumber_cm⁻¹": 707}, "end": {"hydrogen_is": "a hydroxyl", "hydrogen": [{"nearest_O_Å": 1.009, "next_O_Å": 1.62, "between_those_O_Å": 2.62, "nearest_O's_metals": "Sn at 2.12 Å (6 O), Zn at 2.24 Å (4 O), Sn at 2.37 Å (6 O)", "Bader_charge_e": 0.61}]}, "end_over_the_start_eV": {"r²SCAN": 0.47, "HSE06": 0.55, "DD-PBE0": 0.57, "HISS": 0.68, "HSE06, relaxed": 0.55}, "barrier_eV": {"r²SCAN": 0.68, "HSE06": 0.71, "DD-PBE0": 0.72, "HISS": 0.74, "HSE06, relaxed": 0.7}, "barrier's_range_across_methods": {"eV": 0.07, "percent_of_their_mean": 9}, "zero-point_change_eV": -0.11, "other_saddles_that_slow_it": [{"over_r²SCAN's_highest_eV": {"r²SCAN": -0.03, "HSE06": 0.0, "DD-PBE0": 0.0, "HISS": 0.06}, "imaginary_wavenumber_cm⁻¹": 34, "zero-point_change_eV": -0.03, "prefactor_THz": {"100 °C": 6.8, "250 °C": 5.7, "400 °C": 5.2}}], "rates": {"100 °C": {"prefactor_THz": 68.0, "log10_of_the_rate_per_second": {"r²SCAN": 4.0, "HSE06": 3.2, "DD-PBE0": 3.0, "HISS": 2.0, "HSE06, relaxed": 3.3}, "range_in_decades": 2.0, "H's_rate_over_D's": 1.5}, "250 °C": {"prefactor_THz": 27.0, "log10_of_the_rate_per_second": {"r²SCAN": 6.4, "HSE06": 5.9, "DD-PBE0": 5.7, "HISS": 5.0, "HSE06, relaxed": 5.9}, "range_in_decades": 1.4, "H's_rate_over_D's": 1.5}, "400 °C": {"prefactor_THz": 16.0, "log10_of_the_rate_per_second": {"r²SCAN": 7.7, "HSE06": 7.3, "DD-PBE0": 7.2, "HISS": 6.7, "HSE06, relaxed": 7.3}, "range_in_decades": 1.0, "H's_rate_over_D's": 1.4}}, "notes": ["Its rates, and H's over D's (in r²SCAN), count the other saddle given too, while the barrier and the prefactor beside them are those of r²SCAN's highest alone. A height over it is from single points at both saddles, as the search left them, with spin tested only at a narrow gap. Relaxed HSE06 takes HSE06's."]}, {"hop": "the proton moves to another O", "saddles_on_the_way": 2, "at_the_highest": "H turns on its O", "H_moves_Å": [3.32], "film's_change": {"furthest_move": "Zn by 0.56 Å", "move_over_0.5_Å": "1 Zn", "bonds_broken": "1 Zn–O", "bonds_made": "3 Zn–O"}, "saddle": {"its_unstable_mode_moves_most": "H", "hydrogen": [{"nearest_O_Å": 0.971, "next_O_Å": 2.48, "between_those_O_Å": 3.22, "nearest_O's_metals": "Zn at 2.12 Å (4 O), Zn at 2.14 Å (4 O), Sn at 2.29 Å (6 O)", "Bader_charge_e": 0.55}], "atoms_within_3.5_Å_of_the_moving_H_xyz": "H 0.00 0.00 0.00; O 0.47 0.50 0.68; Zn 1.81 0.71 -0.95; Zn -1.67 -1.26 -1.10; O -1.69 0.65 -1.69; Sn -0.53 -0.76 2.30; O -1.84 -1.59 0.83; O 2.39 -1.08 -0.97; O -0.19 -2.06 -2.09; O 1.02 -2.06 1.91; Zn 2.07 0.61 2.10; O -2.00 0.66 2.40; O 1.33 1.47 -2.70; Zn -2.59 2.10 -0.73; Zn 1.43 -2.83 -1.42", "imaginary_wavenumber_cm⁻¹": 489}, "end": {"hydrogen_is": "a hydroxyl", "hydrogen": [{"nearest_O_Å": 0.973, "next_O_Å": 2.14, "between_those_O_Å": 2.71, "nearest_O's_metals": "Zn at 1.99 Å (4 O), Zn at 2.12 Å (5 O), Sn at 2.30 Å (6 O)", "Bader_charge_e": 0.58}]}, "end_over_the_start_eV": {"r²SCAN": 0.16, "HSE06": 0.18, "DD-PBE0": 0.18, "HISS": 0.2, "HSE06, relaxed": 0.17}, "barrier_eV": {"r²SCAN": 0.86, "HSE06": 0.9, "DD-PBE0": 0.9, "HISS": 0.95, "HSE06, relaxed": 0.89}, "barrier's_range_across_methods": {"eV": 0.09, "percent_of_their_mean": 10}, "zero-point_change_eV": -0.06, "rates": {"100 °C": {"prefactor_THz": 100.0, "log10_of_the_rate_per_second": {"r²SCAN": 2.4, "HSE06": 1.9, "DD-PBE0": 1.8, "HISS": 1.2, "HSE06, relaxed": 2.0}, "range_in_decades": 1.2, "H's_rate_over_D's": 1.6}, "250 °C": {"prefactor_THz": 83.0, "log10_of_the_rate_per_second": {"r²SCAN": 5.6, "HSE06": 5.3, "DD-PBE0": 5.2, "HISS": 4.8, "HSE06, relaxed": 5.3}, "range_in_decades": 0.9, "H's_rate_over_D's": 1.5}, "400 °C": {"prefactor_THz": 77.0, "log10_of_the_rate_per_second": {"r²SCAN": 7.4, "HSE06": 7.2, "DD-PBE0": 7.1, "HISS": 6.8, "HSE06, relaxed": 7.2}, "range_in_decades": 0.7, "H's_rate_over_D's": 1.4}}}, {"hop": "the proton moves to another O", "saddles_on_the_way": 1, "H_moves_Å": [1.54], "film's_change": {"furthest_move": "Zn by 0.64 Å", "move_over_0.5_Å": "1 Zn", "bonds_broken": "1 Zn–O", "bonds_made": "3 Zn–O"}, "saddle": {"its_unstable_mode_moves_most": "H", "hydrogen": [{"nearest_O_Å": 1.231, "next_O_Å": 1.28, "between_those_O_Å": 2.41, "nearest_O's_metals": "Zn at 2.03 Å (4 O), Sn at 2.17 Å (6 O), Sn at 2.17 Å (6 O)", "Bader_charge_e": 0.6}], "atoms_within_3.5_Å_of_the_moving_H_xyz": "H 0.00 0.00 0.00; O -0.95 -0.12 0.77; O 1.06 -0.52 -0.50; Sn 0.30 -1.86 1.11; O 0.67 2.09 1.08; Zn -0.33 -1.78 -2.01; Zn -2.51 -1.11 -0.07; O -1.06 -2.55 -0.34; Sn -1.23 1.83 1.71; Zn 2.67 -0.23 0.78; O 1.59 -0.71 2.34; Zn 0.37 2.89 -0.73; Zn -1.88 1.27 -1.97; O -1.80 2.41 -0.26; O -0.96 -0.20 -2.91; Zn 2.27 -0.26 -2.12; O 0.26 2.23 -2.54", "imaginary_wavenumber_cm⁻¹": 1262}, "end": {"hydrogen_is": "a hydroxyl", "hydrogen": [{"nearest_O_Å": 0.983, "next_O_Å": 1.99, "between_those_O_Å": 2.72, "nearest_O's_metals": "Zn at 2.08 Å (4 O), Sn at 2.23 Å (6 O), Sn at 2.24 Å (6 O)", "Bader_charge_e": 0.59}]}, "end_over_the_start_eV": {"r²SCAN": 0.64, "HSE06": 0.64, "DD-PBE0": 0.63, "HISS": 0.63, "HSE06, relaxed": 0.63}, "barrier_eV": {"r²SCAN": 0.97, "HSE06": 1.0, "DD-PBE0": 1.01, "HISS": 1.07, "HSE06, relaxed": 1.0}, "barrier's_range_across_methods": {"eV": 0.11, "percent_of_their_mean": 11}, "zero-point_change_eV": -0.13, "rates": {"100 °C": {"prefactor_THz": 560.0, "log10_of_the_rate_per_second": {"r²SCAN": 1.7, "HSE06": 1.3, "DD-PBE0": 1.1, "HISS": 0.2, "HSE06, relaxed": 1.3}, "range_in_decades": 1.4, "H's_rate_over_D's": 6.2}, "250 °C": {"prefactor_THz": 120.0, "log10_of_the_rate_per_second": {"r²SCAN": 4.8, "HSE06": 4.5, "DD-PBE0": 4.3, "HISS": 3.7, "HSE06, relaxed": 4.5}, "range_in_decades": 1.0, "H's_rate_over_D's": 3.4}, "400 °C": {"prefactor_THz": 58.0, "log10_of_the_rate_per_second": {"r²SCAN": 6.5, "HSE06": 6.3, "DD-PBE0": 6.2, "HISS": 5.7, "HSE06, relaxed": 6.3}, "range_in_decades": 0.8, "H's_rate_over_D's": 2.5}}}, {"hop": "the proton moves to another O", "saddles_on_the_way": 1, "H_moves_Å": [2.82], "film's_change": {"furthest_move": "Zn by 0.59 Å", "move_over_0.5_Å": "1 Zn", "bonds_broken": "2 Zn–O", "bonds_made": "1 Zn–O"}, "saddle": {"its_unstable_mode_moves_most": "H", "hydrogen": [{"nearest_O_Å": 1.252, "next_O_Å": 1.26, "between_those_O_Å": 2.5, "nearest_O's_metals": "Zn at 1.96 Å (5 O), Zn at 2.03 Å (5 O), Zn at 2.05 Å (4 O)", "Bader_charge_e": 0.61}], "atoms_within_3.5_Å_of_the_moving_H_xyz": "H 0.00 0.00 0.00; O -0.97 -0.06 -0.79; O 0.97 -0.16 0.78; Zn 2.22 0.01 -0.76; Zn -0.92 -2.08 -0.64; Zn -1.90 1.61 -0.35; O 0.26 2.54 -1.06; Sn 0.19 -1.33 2.46; O -1.23 -2.29 1.25; O -1.27 0.12 2.66; Zn -2.66 -0.70 1.64; O 0.58 -2.62 -1.78; Zn -2.19 -0.30 -2.42; Zn 0.35 3.20 0.77; O 1.96 0.87 -2.54; Zn 2.65 0.13 2.14", "imaginary_wavenumber_cm⁻¹": 1207}, "end": {"hydrogen_is": "a hydroxyl", "hydrogen": [{"nearest_O_Å": 0.978, "next_O_Å": 1.98, "between_those_O_Å": 2.77, "nearest_O's_metals": "Zn at 2.01 Å (4 O), Zn at 2.02 Å (4 O), Zn at 2.06 Å (4 O)", "Bader_charge_e": 0.61}]}, "end_over_the_start_eV": {"r²SCAN": 0.46, "HSE06": 0.49, "DD-PBE0": 0.49, "HISS": 0.55, "HSE06, relaxed": 0.48}, "barrier_eV": {"r²SCAN": 1.0, "HSE06": 1.08, "DD-PBE0": 1.11, "HISS": 1.26, "HSE06, relaxed": 1.08}, "barrier's_range_across_methods": {"eV": 0.26, "percent_of_their_mean": 23}, "zero-point_change_eV": -0.19, "rates": {"100 °C": {"prefactor_THz": 19000.0, "log10_of_the_rate_per_second": {"r²SCAN": 2.8, "HSE06": 1.7, "DD-PBE0": 1.3, "HISS": -0.7, "HSE06, relaxed": 1.7}, "range_in_decades": 3.5, "H's_rate_over_D's": 7.5}, "250 °C": {"prefactor_THz": 2700.0, "log10_of_the_rate_per_second": {"r²SCAN": 5.8, "HSE06": 5.0, "DD-PBE0": 4.8, "HISS": 3.3, "HSE06, relaxed": 5.0}, "range_in_decades": 2.5, "H's_rate_over_D's": 3.6}, "400 °C": {"prefactor_THz": 1100.0, "log10_of_the_rate_per_second": {"r²SCAN": 7.6, "HSE06": 6.9, "DD-PBE0": 6.8, "HISS": 5.6, "HSE06, relaxed": 7.0}, "range_in_decades": 1.9, "H's_rate_over_D's": 2.7}}, "notes": ["Its prefactor is unusually large, as the modes are much softer at the saddle. The harmonic rate may be too high."]}]}, {"charge": "−1", "start": {"hydrogen_is": "H on metal", "hydrogen": [{"nearest_O_Å": 2.418, "its_metals": "Zn at 1.68 Å (3 O), Zn at 1.71 Å (5 O), Zn at 2.02 Å (4 O)", "Bader_charge_e": -0.4}]}, "search": "22 relaxations at neighbouring places, 21 NEBs and 28 saddles", "ionising": "It can give electrons to the conduction band, as it becomes a hydroxyl. In r²SCAN the lowest such way found has its top 0.71 eV over the start. That is only an upper bound, and has no rate, since the band lies well over its true edge at this k-point.", "hops": [{"hop": "from H on metal to a hydroxyl", "saddles_on_the_way": 2, "H_moves_Å": [1.81], "film's_change": {"furthest_move": "O by 0.94 Å", "move_over_0.5_Å": "2 O and 2 Zn", "bonds_broken": "3 Zn–O", "bonds_made": "2 Zn–O"}, "saddle": {"its_unstable_mode_moves_most": "H", "hydrogen": [{"nearest_O_Å": 1.416, "next_O_Å": 2.67, "between_those_O_Å": 2.92, "nearest_O's_metals": "Zn at 1.88 Å (4 O), Zn at 1.96 Å (4 O), Zn at 1.98 Å (5 O)", "its_metals": "Zn at 1.78 Å (3 O), Zn at 1.79 Å (4 O)", "Bader_charge_e": -0.03}], "atoms_within_3.5_Å_of_the_moving_H_xyz": "H 0.00 0.00 0.00; O -1.11 -0.19 -0.85; Zn 1.69 0.49 0.22; Zn -0.29 0.76 1.60; Zn -1.41 1.63 -1.26; O 1.27 -1.69 -1.64; Zn -0.40 -1.12 -2.42; Zn -2.60 -0.74 0.33; Zn 1.63 -2.24 0.15; O -2.30 0.35 2.06; O 1.64 1.71 2.04; O -0.97 2.59 1.61; O 2.27 2.20 -0.70; O 3.11 -0.82 0.46; O 0.59 -2.70 1.80; O -2.11 -2.64 0.11; O -0.35 3.17 -1.31; O 0.08 0.10 3.45", "imaginary_wavenumber_cm⁻¹": 1054}, "end": {"hydrogen_is": "a hydroxyl", "hydrogen": [{"nearest_O_Å": 0.989, "next_O_Å": 2.42, "between_those_O_Å": 2.84, "nearest_O's_metals": "Zn at 1.92 Å (4 O), Zn at 2.06 Å (4 O), Zn at 2.08 Å (5 O)", "Bader_charge_e": 0.5}], "trapped_electrons": {"of_the_highest_filled_level": "Zn with 3 O has 14% (and gains 0.45 e), Zn with 4 O has 11% (and gains 0.31 e)", "closest_of_those_metals": "Zn–Zn at 2.45 Å, against 2.90 in the perfect film"}}, "end_over_the_start_eV": {"r²SCAN": -0.05, "HSE06": 0.02, "DD-PBE0": 0.08, "HISS": 0.17, "HSE06, relaxed": -0.02}, "barrier_eV": {"r²SCAN": 0.42, "HSE06": 0.47, "DD-PBE0": 0.48, "HISS": 0.45, "HSE06, relaxed": 0.47}, "barrier's_range_across_methods": {"eV": 0.05, "percent_of_their_mean": 12}, "zero-point_change_eV": -0.02, "rates": {"100 °C": {"prefactor_THz": 1.1, "log10_of_the_rate_per_second": {"HSE06": 5.7, "DD-PBE0": 5.6, "HISS": 6.0, "HSE06, relaxed": 5.7}, "range_in_decades": 0.4, "H's_rate_over_D's": 3.2}, "250 °C": {"prefactor_THz": 0.55, "log10_of_the_rate_per_second": {"HSE06": 7.2, "DD-PBE0": 7.2, "HISS": 7.4, "HSE06, relaxed": 7.2}, "range_in_decades": 0.3, "H's_rate_over_D's": 2.1}, "400 °C": {"prefactor_THz": 0.41, "log10_of_the_rate_per_second": {"HSE06": 8.1, "DD-PBE0": 8.1, "HISS": 8.3, "HSE06, relaxed": 8.1}, "range_in_decades": 0.2, "H's_rate_over_D's": 1.8}}, "notes": ["At the saddle, in r²SCAN, the highest filled level lies over the conduction edge or within 0.3 eV of it, so in a larger cell the band may take its electrons.", "At the end, in r²SCAN, HSE06, HISS and relaxed HSE06, the highest filled level lies over the conduction edge or within 0.3 eV of it, so in a larger cell the band may take its electrons."]}, {"hop": "H moves among the metals", "saddles_on_the_way": 1, "H_moves_Å": [3.01], "film's_change": {"furthest_move": "O by 0.61 Å", "move_over_0.5_Å": "2 O", "bonds_broken": "1 Zn–O"}, "saddle": {"its_unstable_mode_moves_most": "H", "hydrogen": [{"nearest_O_Å": 2.267, "its_metals": "Zn at 1.69 Å (4 O), Zn at 1.74 Å (4 O)", "Bader_charge_e": -0.38}], "atoms_within_3.5_Å_of_the_moving_H_xyz": "H 0.00 0.00 0.00; Zn 0.17 -1.12 -1.26; Zn 0.49 -0.98 1.35; O -1.25 -1.89 0.01; O 1.80 0.44 -1.33; O 1.68 0.54 1.79; Zn -1.70 1.86 -0.10; Zn 0.23 1.38 -2.12; O -1.42 1.18 1.77; O 0.10 2.75 0.34; O -1.79 1.36 -2.02; Sn 0.35 2.04 2.28; O -0.04 -0.39 -3.14; Sn 3.05 0.88 0.30; O -0.52 -1.50 2.95; O 1.00 -2.84 -1.54", "imaginary_wavenumber_cm⁻¹": 70}, "end": {"hydrogen_is": "H on metal", "hydrogen": [{"nearest_O_Å": 2.359, "its_metals": "Zn at 1.60 Å (3 O), Zn at 1.84 Å (4 O), Zn at 1.85 Å (4 O)", "Bader_charge_e": -0.44}]}, "end_over_the_start_eV": {"r²SCAN": -0.02, "HSE06": 0.0, "DD-PBE0": 0.02, "HISS": 0.08, "HSE06, relaxed": 0.01}, "barrier_eV": {"r²SCAN": 0.53, "HSE06": 0.61, "DD-PBE0": 0.63, "HISS": 0.75, "HSE06, relaxed": 0.61}, "barrier's_range_across_methods": {"eV": 0.23, "percent_of_their_mean": 36}, "zero-point_change_eV": -0.05, "rates": {"100 °C": {"prefactor_THz": 22.0, "log10_of_the_rate_per_second": {"HSE06": 5.1, "DD-PBE0": 4.8, "HISS": 3.2, "HSE06, relaxed": 5.2}, "range_in_decades": 2.0, "H's_rate_over_D's": 1.1}, "250 °C": {"prefactor_THz": 18.0, "log10_of_the_rate_per_second": {"HSE06": 7.4, "DD-PBE0": 7.2, "HISS": 6.0, "HSE06, relaxed": 7.4}, "range_in_decades": 1.4, "H's_rate_over_D's": 1.1}, "400 °C": {"prefactor_THz": 16.0, "log10_of_the_rate_per_second": {"HSE06": 8.6, "DD-PBE0": 8.5, "HISS": 7.6, "HSE06, relaxed": 8.7}, "range_in_decades": 1.1, "H's_rate_over_D's": 1.1}}, "notes": ["At the saddle, in r²SCAN, the highest filled level lies over the conduction edge or within 0.3 eV of it, so in a larger cell the band may take its electrons.", "At the end, in r²SCAN, the highest filled level lies over the conduction edge or within 0.3 eV of it, so in a larger cell the band may take its electrons."]}, {"hop": "H moves among the metals", "saddles_on_the_way": 3, "H_moves_Å": [3.5], "film's_change": {"furthest_move": "O by 0.89 Å", "move_over_0.5_Å": "1 O and 1 Zn", "bonds_broken": "3 Zn–O", "bonds_made": "1 Zn–O"}, "saddle": {"its_unstable_mode_moves_most": "H", "hydrogen": [{"nearest_O_Å": 2.209, "its_metals": "Zn at 1.57 Å (3 O), Zn at 1.68 Å (4 O)", "Bader_charge_e": -0.37}], "atoms_within_3.5_Å_of_the_moving_H_xyz": "H 0.00 0.00 0.00; Zn -1.10 -0.71 -0.87; Zn 1.40 0.82 0.43; O -1.25 0.88 1.60; O 1.61 0.47 -1.63; Zn 0.24 1.70 -1.97; O 0.11 -2.07 -1.71; O 0.58 2.66 0.50; O -2.41 -1.34 0.42; O 1.55 0.28 2.38; Zn -1.41 2.45 0.58; Sn -0.33 -0.03 3.15; O -0.26 -2.04 2.54; O -2.35 -0.02 -2.30; O -1.42 2.60 -1.53; O 2.18 -2.47 0.78; Zn -3.04 0.19 1.61; Zn 1.28 -1.03 -3.05", "imaginary_wavenumber_cm⁻¹": 282}, "end": {"hydrogen_is": "H on metal", "hydrogen": [{"nearest_O_Å": 2.241, "its_metals": "Zn at 1.56 Å (3 O), Zn at 1.67 Å (4 O), Zn at 2.21 Å (5 O)", "Bader_charge_e": -0.42}]}, "end_over_the_start_eV": {"r²SCAN": 0.24, "HSE06": 0.22, "DD-PBE0": 0.22, "HISS": 0.21, "HSE06, relaxed": 0.22}, "barrier_eV": {"r²SCAN": 0.6, "HSE06": 0.66, "DD-PBE0": 0.66, "HISS": 0.59, "HSE06, relaxed": 0.65}, "barrier's_range_across_methods": {"eV": 0.06, "percent_of_their_mean": 10}, "zero-point_change_eV": 0.01, "rates": {"100 °C": {"prefactor_THz": 0.67, "log10_of_the_rate_per_second": {"HSE06": 2.9, "DD-PBE0": 2.9, "HISS": 3.8, "HSE06, relaxed": 3.0}, "range_in_decades": 0.9, "H's_rate_over_D's": 1.4}, "250 °C": {"prefactor_THz": 0.73, "log10_of_the_rate_per_second": {"HSE06": 5.5, "DD-PBE0": 5.5, "HISS": 6.1, "HSE06, relaxed": 5.6}, "range_in_decades": 0.6, "H's_rate_over_D's": 1.3}, "400 °C": {"prefactor_THz": 0.77, "log10_of_the_rate_per_second": {"HSE06": 7.0, "DD-PBE0": 7.0, "HISS": 7.4, "HSE06, relaxed": 7.0}, "range_in_decades": 0.5, "H's_rate_over_D's": 1.3}}, "notes": ["At the saddle, in r²SCAN, the highest filled level lies over the conduction edge or within 0.3 eV of it, so in a larger cell the band may take its electrons."]}], "notes": ["At the start, in r²SCAN, the highest filled level lies over the conduction edge or within 0.3 eV of it, so in a larger cell the band may take its electrons."]}], "note_on_the_runs": "A run of rough relaxations has up to four, with the time of all and the steps of the longest.", "run_times": ["rough r²SCAN relaxations of a search, in our DFT code, 10 runs (155 atoms): 116 to 969 s each on 4 vCPUs (AMD EPYC, Intel Xeon).", "rough r²SCAN bands, with their saddles and descents, in our DFT code, 48 runs (155 atoms): 263 to 3,589 s each on 4 vCPUs (AMD EPYC, AMD EPYC 9755, Intel Xeon).", "r²SCAN saddle search and single point, in our DFT code, 8 runs (155 atoms): 162 to 762 s each on 8 vCPUs (AMD EPYC, AMD EPYC 9755).", "a rough r²SCAN saddle and its descents, in our DFT code (155 atoms): 508 s on 4 vCPUs (Intel Xeon).", "single points in HSE06, DD-PBE0, HISS, with the search for lower states, in our DFT code, 14 runs (155 atoms): 37 to 154 s each on one H100.", "HSE06 saddle search and single point, in our DFT code, 7 runs (155 atoms): 27 to 41 s each on one H100.", "r²SCAN relaxation and single point, in our DFT code, 7 runs (155 atoms): 164 to 1,286 s each on 8 vCPUs (AMD EPYC, AMD EPYC 9755, Intel Xeon).", "HSE06 relaxation and single point, in our DFT code, 7 runs (155 atoms): 21 to 27 s each on one H100.", "the whole cell's rough r²SCAN force constants, by finite differences, in our DFT code, 5 runs (155 atoms): 2,556 to 10,588 s each on 16 vCPUs (AMD EPYC, Intel Xeon).", "the whole cell's rough r²SCAN force constants, by finite differences, in our DFT code, 5 runs (155 atoms): 144 to 164 s each on one H100.", "single points in r²SCAN, HSE06, DD-PBE0, HISS, with the search for lower states, in our DFT code, 2 runs (155 atoms): 37 s each on one H100."]}